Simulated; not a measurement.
{"formula": "TiRhAu", "space_group": "Cmcm", "property": "orbital make-up of the electronic states", "method": {"name": "r²SCAN, with Löwdin's projections of the states", "program": "our DFT code", "known_error": "In our tests on 61 crystals, our DFT code and VASP agreed within 0.05 eV on a centre and 1 point on a share nine times in ten, but another choice of orbitals often changes a share by 10 to 60% of itself, and typically moves a centre by 0.1 eV, or by 0.3 for an early metal's d and 0.7 for a metal's p."}, "notes": ["Our DFT code projects the states on free atoms' orbitals, made orthogonal by Löwdin's method, and our own script averages over energy, so counts and shares are approximate.", "A shell's centre is the mean energy of the middle 80% of its filled states, over all its element's atoms, and its marks are the means around their 10% and 90% points. Its count includes its share of the bonds, so a formally empty shell has one too.", "Energies are from the Fermi level, and states are counted down to −12 eV, or −17 for Ti 3d. A shell may have gaps between its marks, so its centre is a mean and needn't be a level. Weight in a distant band can pull a mark far out, and the centre too.", "Densities of states are of both spins, and are converged to about 5%, except beside narrow peaks and in dips. Those at the Fermi level are averaged over about 0.1 eV, so beside a steep edge they take in its tail.", "The rest of the states lies in shells that aren't named, such as most elements' outer s, or in no orbital, as between the atoms. Most metals' empty p shells aren't projected on, so their neighbours' counts and shares take in part of that weight.", "These states are calculated without spin–orbit coupling, which would split Au 5d."], "values": {"filled_shells": {"Ti 3d": {"electrons_per_atom": 2.8, "centre_eV": -2.36, "lower_mark_eV": -5.7, "upper_mark_eV": -0.4}, "Rh 4d": {"electrons_per_atom": 8.3, "centre_eV": -2.91, "lower_mark_eV": -5.3, "upper_mark_eV": -1.3}, "Au 5d": {"electrons_per_atom": 9.6, "centre_eV": -5.23, "lower_mark_eV": -6.4, "upper_mark_eV": -2.9}}, "states_at_the_fermi_level_per_eV_per_atom": 0.58, "mean_states_per_eV_per_atom_in_ranges_from_the_fermi_level": {"−1.5 to 0 eV": 0.63, "−0.3 to 0 eV": 0.43, "0 to 0.3 eV": 0.67, "0 to 1.5 eV": 0.88}, "shares_at_the_fermi_level_percent": {"Ti 3d": 57, "Rh 4d": 18, "Au 5d": 7, "the rest": 18}, "states_at_the_fermi_level_per_eV_per_atom_of_its_element": {"Ti 3d": 0.99, "Rh 4d": 0.32, "Au 5d": 0.11}}, "structure": {"cell": {"a": 3.835, "b": 11.97, "c": 4.112}, "sites": [["Ti", "4c", 0, 0.1126, 0.25], ["Rh", "4c", 0, 0.7488, 0.25], ["Au", "4c", 0, 0.4223, 0.25]], "relaxed_in": "r²SCAN", "starting_structure": "a calculated one from the Alexandria database"}, "ground_state": {"method": "r²SCAN", "program": "our DFT code", "energy_above_hull_meV_per_atom": 42, "magnetic_order": "none"}, "notes_on_the_results": {"notes": ["Within 1.5 eV of the Fermi level the density of states, per eV and atom and averaged over about 0.1 eV, is highest (1.53) at the upper end of that range. Within 1.5 eV of the Fermi level it is lowest (0.38) at −0.20 eV."]}, "run_times": {"this_property": ["Our DFT code, r²SCAN single point with density of states (6 atoms, 900 k-points, 5,184-point k-mesh for the density of states): 16 s on 16 vCPUs (AMD EPYC)."]}}